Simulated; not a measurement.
{"material": "amorphous Al₉₅Hf₅ oxide", "nominal_atomic_percent": {"Al": 37.62, "Hf": 1.98, "O": 60.4}, "how_its_cells_were_made": "The learned potential PET-MAD-S 1.6 cooled 6 melts of about 101 atoms (starting temperature 3000 to 3400 K) at 66 to 76 K/ps, with its pressure corrected to DFT's, to 45% of their starting temperature, and then to 300 K in a few ps. VASP, in r²SCAN+rVV10 without spin, then relaxed each glass's atoms and volume at 0 K. Springs kept the hot anions from pairing. So fast a quench leaves more disorder than a real glass has, and the composition may really crystallise or unmix.", "cell": "Number 5 of 6. One cell's values scatter about the glass's.", "atoms_in_the_cell": {"Al": 38, "Hf": 2, "O": 61}, "structure": {"method": "A learned potential's quench, last relaxed in r²SCAN+rVV10 by our DFT code.", "cubic_cell_side_angstrom": 10.248, "positions_angstrom": {"Al": [[9.82, 7.7, 4.53], [2.85, 4.03, 4.46], [0.51, 5.04, 6.0], [0.34, 2.47, 5.39], [2.49, 4.14, 1.44], [8.85, 4.09, 0.78], [2.54, 6.81, 3.37], [9.54, 7.23, 7.77], [6.36, 6.61, 7.5], [3.79, 8.44, 8.5], [8.73, 2.3, 2.71], [0.28, 5.94, 0.4], [6.82, 4.06, 8.64], [7.57, 1.78, 6.75], [4.71, 1.78, 5.52], [9.08, 0.22, 4.24], [9.75, 3.05, 8.37], [9.69, 5.28, 3.27], [6.53, 4.58, 2.66], [9.65, 0.15, 7.19], [5.8, 4.39, 5.78], [7.38, 6.83, 10.11], [0.58, 8.65, 9.6], [5.5, 7.75, 2.1], [1.76, 9.55, 5.81], [0.24, 9.09, 1.84], [6.42, 9.15, 6.72], [8.83, 0.87, 10.16], [4.77, 5.75, 0.21], [3.7, 3.11, 8.26], [3.32, 6.46, 6.25], [5.81, 9.89, 0.37], [6.98, 6.78, 4.62], [5.8, 1.24, 2.65], [1.78, 1.32, 3.2], [2.45, 0.77, 7.83], [5.55, 2.94, 0.47], [2.43, 6.03, 8.96]], "Hf": [[4.3, 9.31, 4.06], [2.9, 0.73, 0.46]], "O": [[6.94, 4.92, 7.07], [3.02, 7.71, 4.95], [7.63, 1.06, 3.36], [1.9, 9.79, 9.32], [5.98, 2.98, 2.31], [1.61, 10.25, 1.9], [7.7, 0.05, 7.16], [7.24, 7.67, 6.11], [7.14, 0.64, 10.2], [3.11, 4.7, 8.04], [2.67, 7.23, 7.65], [2.86, 5.04, 3.0], [9.07, 1.45, 5.76], [9.15, 2.23, 1.03], [0.23, 4.7, 1.81], [1.93, 2.56, 4.54], [9.99, 8.9, 8.03], [0.55, 6.75, 8.97], [4.36, 3.58, 5.1], [7.97, 7.09, 8.47], [4.84, 1.35, 0.93], [5.47, 8.2, 7.85], [5.0, 6.03, 6.27], [8.58, 6.57, 3.91], [5.8, 5.96, 1.72], [0.39, 3.52, 6.93], [4.3, 9.71, 9.71], [3.03, 9.53, 7.05], [6.41, 8.14, 0.58], [7.15, 3.8, 0.17], [0.79, 6.77, 3.62], [5.37, 10.06, 5.65], [2.2, 5.26, 5.56], [2.35, 2.4, 1.83], [10.13, 9.26, 5.49], [2.6, 2.0, 9.18], [9.43, 9.04, 3.23], [6.09, 5.78, 9.26], [9.76, 1.28, 8.67], [8.02, 2.89, 8.0], [4.18, 4.14, 0.65], [9.81, 4.28, 9.55], [6.47, 5.11, 4.31], [9.65, 9.64, 0.39], [3.75, 7.01, 9.8], [3.7, 7.82, 2.48], [10.01, 6.61, 6.2], [10.17, 1.53, 3.57], [5.35, 3.04, 8.86], [8.28, 4.06, 2.65], [6.3, 2.52, 5.9], [10.06, 4.17, 4.63], [4.49, 1.18, 3.84], [8.67, 6.05, 0.74], [0.79, 7.68, 0.96], [3.66, 1.86, 6.96], [5.9, 7.86, 3.82], [2.35, 10.15, 4.28], [1.94, 5.25, 0.21], [5.45, 9.7, 2.25], [1.07, 0.84, 6.64]]}}, "density": {"method": "The volume that VASP's r²SCAN+rVV10 gave after the learned potential's quench.", "known_error": "It was 4% from the measured density (root mean square) in 45 oxide glasses and dense films.", "g_per_cm3": 3.64}, "thermal_conductivity": {"method": "Calculated by the harmonic theory of Allen and Feldman, in r²SCAN+rVV10 without spin, by our plane-wave PAW DFT code. That relaxed the cell's atoms again at its volume, to 0.003 eV/Å, and found its force constants by perturbation theory, at 500 eV and Γ. They were interpolated to 4×4×4 wavevectors, with the long-ranged forces of the Born charges. A mode's diffusivity sums its couplings to the others by the heat flux, and we gave that sum's delta function a Gaussian's standard deviation of 1.5 meV, which is four spacings of the lower half of the modes. The modes have Bose–Einstein statistics, and the structure is frozen at every temperature. Anharmonicity, the long free paths of sound waves, any electrons' heat and a film's interfaces are left out.", "known_error": "It usually reads low, and it failed its check on films. For about 55 bulk oxide glasses at room temperature, it gave a median 0.8 of the measured value, and 0.65 to 1.1 for eight in ten. About a quarter of those were measured as diffusivities, which we multiplied by our own heat capacities. For 19 oxide and nitride films the median was 0.8 too, but that range was 0.5 to 1.6, and it predicted the changes between one laboratory's films no better than assuming none. In–Zn and In–Ga–Zn oxides read 0.45 to 0.75, and no oxide of Hf or Zr could be checked. Other temperatures are nearly unchecked, and the cold values can be much lower still, as Si₃N₄'s was at 100 K.", "at_300_k_w_per_m_k": 1.43, "along_x_y_and_z_at_300_k_w_per_m_k": [1.24, 1.58, 1.48], "by_temperature_w_per_m_k": {"100 K": 0.519, "150 K": 0.84, "200 K": 1.1, "250 K": 1.29, "300 K": 1.43, "400 K": 1.62, "500 K": 1.73, "600 K": 1.79}}, "dielectric_response": {"method": "Perturbation theory in r²SCAN+rVV10 by our DFT code, on a shifted 2×2×2 mesh, with the ions' part from the harmonic modes at Γ. One soft mode can dominate that part in a cell.", "known_error": "These weren't themselves checked against measurements. In 356 oxide cells both constants were a median 2% above those of a method in VASP, whose static constant erred by about 25% against measured oxides. That one was 1.6 to 1.8 times too high for five of nine films with much La or Zr, and only 0.4 to 0.6 of the four highest measured constants, those of Nb₂O₅, SrTa₂O₆, LaLuO₃ and a bismuth borate.", "electronic_dielectric_constant": 2.93, "static_dielectric_constant": 9.32, "mean_born_charges_e": {"Al": 2.8, "Hf": 4.3, "O": -1.89}}, "run_times": ["r²SCAN+rVV10 relaxation, perturbation theory with a field and Allen–Feldman sums in our DFT code (101 atoms): 362 s on 16 vCPUs (AMD EPYC)."]}